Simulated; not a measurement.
{"formula": "PuO2", "space_group": "Fm-3m", "property": "electronic permittivity and Born charges", "method": {"name": "HSE06 perturbation theory, with the ions held, on the structure from r²SCAN, in its magnetic order and averaged over that order's domains", "program": "dft", "known_error": "In our tests of HSE06 on 15 magnetic insulators, beside four in which it gave no value or didn't finish, the electronic permittivity was typically 6% from the measured one, and no crystal's mean error was much over 10%, except in two compounds of Eu, whose values were 20 and 51% too high."}, "notes": ["The indices and the reflectance, at normal incidence, hold well below the gap and above the vibrations, and the polarisability is by Clausius and Mossotti's relation.", "The structure's stability wasn't tested in HSE06.", "The remaining notes are on the crystal's structure and ground state.", "A partly filled 5f shell has several states in r²SCAN, and a calculation can end in one that is up to 0.1 eV per atom above the lowest, with another gap and another ranking of the magnetic orders.", "r²SCAN puts the filled 5f levels of plutonium too high and the empty ones too low, so the real gap may be much wider than r²SCAN's, as it was by 1.5 to 2 eV in our tests of three dioxides.", "With spin–orbit coupling a gap in r²SCAN is usually too narrow, so it needn't be nearer the real one than the gap without.", "r²SCAN can choose the wrong magnetic order, or give one to a crystal that really has none."], "caution": "Some of these results are doubtful; see the notes after them.", "structure": {"cell": {"a": 5.403}, "sites": [["Pu", "4a", 0, 0, 0], ["O", "8c", 0.25, 0.25, 0.25]], "relaxed_in": "r²SCAN", "starting_structure": "a measured one from the Crystallography Open Database"}, "values": {"electronic_permittivity": 5.36, "refractive_index": 2.32, "principal_refractive_indices": [2.315, 2.315, 2.315], "birefringence": 0.0, "reflectance_below_the_gap": 0.157, "electronic_polarisability_Å3_per_formula_unit": 5.58, "electronic_permittivity_tensor": [[5.36, 0, 0], [0, 5.36, 0], [0, 0, 5.36]], "born_charges_e": [{"site": "Pu", "mean": 5.27}, {"site": "O", "mean": -2.63}]}, "measured": ["Measured: refractive index 2.35 (at 671 nm).", "Measured: refractive index 2.402 (at 589 nm).", "Measured: refractive index 2.4 (cubic, at 589 nm)."], "ground_state": {"method": "r²SCAN", "program": "dft", "energy_above_hull_meV_per_atom": 0, "magnetic_order": "antiferromagnetic"}, "notes_on_the_results": {"notes": ["Where the gap without exact exchange is narrow or closed, as it is here, HSE06's electronic permittivity can be far off.", "Spin–orbit coupling more than halves the gap in r²SCAN, so these values, which leave it out, may be far off.", "The remaining notes are on the crystal's structure and ground state.", "The ground state's moments on plutonium are the spins alone, without the orbital moments that spin–orbit coupling brings. The real moments on plutonium, and their order, may be quite different, or they may vanish.", "A distortion to a lower symmetry strains the crystal by up to 0.9% and shifts atoms by up to 0.03 Å, which is averaged out in the structure that is given."]}, "run_times": {"this_property": ["HSE06 single point (6 atoms, 108 k-points, spin-polarised): 53 s on 16 vCPUs (AMD EPYC).", "HSE06 DFPT permittivity and Born charges with their ground state (6 atoms, 108 k-points, spin-polarised): 2.1 min on 16 vCPUs (AMD EPYC).", "Together these used 47 vCPU-minutes."]}}